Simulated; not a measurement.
{"material": "amorphous Ti₈₅Ge₁₀Si₅ oxide", "family": "optical oxide films and glasses", "design": {"base": "Ti", "second": "Si", "second_percent": 5, "third": "Ge", "third_percent": 10, "fourth": null, "fourth_percent": 0}, "nominal_atomic_percent": {"Ge": 3.33, "O": 66.67, "Si": 1.67, "Ti": 28.33}, "method": "One cell of this glass, which learned potentials quenched from the melt and DFT then relaxed. One cell's values scatter about the glass's. Springs kept the hot anions from pairing. So fast a quench leaves more disorder than a real glass has, and the composition may really crystallise or unmix. VASP then calculated the cells in r²SCAN+rVV10 at one k-point, without spin. A cell counts as relaxed if no force is over 0.15 eV/Å. A learned potential proposes how the ions follow a strain or a field, and directions in which it slides are pinned. That can leave one cell's modulus a fifth too high. The moduli are Voigt's averages, an upper bound. Neighbours are counted within 1.32 times the cation's usual distance to its three nearest anions, and their means are over the cations. The mean bond length averages each kind of bond's median. The formation energy is from the elements' crystals and molecules, whose runs had their own cutoff and k-meshes, with no correction. The electrons' responses are plain r²SCAN's. The spectrum is of independent electrons on a finer mesh, with the empty bands raised by HSE06's shift. Tauc's line is fitted where α is 30,000 to 200,000 per cm, and no gap is given where it ends well below the cells' lowest transitions. The index is at 633 nm, from ε∞ in a finite field, with that spectrum's dispersion.", "check_against_measurements": {"summary": "Against measurements on dense films and bulk glasses of oxides and oxynitrides, this method's mean error, and its root-mean-square error in a change, were: density 1% low and 5% (45 cases); Young's modulus 18% low and 21% (29 cases); index 1% high and 3% (34 cases); dielectric constant κ 3% low and 37% (76 cases); Tauc gap 13% low and 23% (31 cases, and 1 with no value). Over amorphous materials of all sorts, they were 1% high and 2% for 50 bond lengths, and 1% high and 13% for 53 coordination numbers. No formation energy or thermal conductivity was compared.", "properties": {"density": {"bar": "met", "least_change_taken_as_resolved": "12%"}, "Young's modulus": {"bar": "missed, with an error in a change of 21% (23% among films), against a bar of 11% and 64% for predicting no change", "least_change_taken_as_resolved": "26%"}, "refractive index": {"bar": "missed, with an error in a change of 4.1% among films, against a bar of 3.5% and 19% for predicting no change", "least_change_taken_as_resolved": "7%"}, "dielectric constant κ": {"bar": "missed, with an error in a change of 37% (45% among films), against a bar of 15% and 90% for predicting no change", "least_change_taken_as_resolved": "57%"}, "Tauc gap": {"bar": "missed, with an error in a change of 23%, against a bar of 9% and 39% for predicting no change", "least_change_taken_as_resolved": "26%"}, "mean bond length": {"bar": "missed, with an error in a change of 2.7% among films, against a bar of 2% and 22% for predicting no change", "least_change_taken_as_resolved": "4%"}, "mean coordination number": {"bar": "missed, with an error in a change of 13% (15% among films), against a bar of 10% and 69% for predicting no change", "least_change_taken_as_resolved": "17%"}}}, "atoms_in_the_cell": {"Ge": 4, "O": 66, "Si": 1, "Ti": 28}, "density_g_per_cm3": 3.852, "youngs_modulus_gpa": 103.495, "mean_coordination": 5.182, "mean_bond_length_angstrom": 1.894, "formation_energy_ev_per_atom": -3.084, "static_dielectric_constant": 21.903, "refractive_index": 2.278, "tauc_gap_ev": 4.183, "bulk_modulus_gpa": 92.026, "shear_modulus_gpa": 39.425, "electronic_dielectric_constant": 4.899, "hse06_gap_between_levels_at_gamma_ev": 4.189, "failures": [], "structure_from_the_learned_potential": {"cubic_cell_side_angstrom": 10.52, "positions_angstrom": {"Ge": [[4.865, 8.484, 1.501], [7.303, 1.364, 1.153], [1.052, 7.609, 7.596], [8.813, 3.368, 7.961]], "O": [[0.006, 2.651, 3.755], [2.93, 3.313, 4.493], [8.138, 7.994, 2.638], [10.307, 10.382, 9.458], [6.883, 6.023, 8.407], [8.647, 4.292, 9.405], [3.707, 1.122, 1.271], [7.537, 2.145, 7.86], [7.358, 7.916, 6.991], [2.649, 6.087, 3.774], [8.643, 4.537, 6.643], [7.58, 0.673, 5.398], [0.332, 1.276, 1.089], [2.005, 6.829, 6.354], [3.884, 5.235, 0.578], [8.517, 2.617, 1.485], [1.79, 7.635, 9.152], [8.145, 3.123, 4.451], [5.454, 2.501, 4.834], [6.793, 1.323, 2.888], [5.464, 6.995, 2.298], [2.531, 0.548, 5.636], [10.312, 2.473, 8.199], [6.015, 4.32, 6.606], [9.41, 4.776, 2.689], [0.264, 4.227, 0.644], [4.94, 3.325, 2.288], [0.111, 7.047, 2.924], [4.396, 8.235, 10.344], [6.372, 9.843, 8.533], [1.27, 9.02, 3.603], [3.684, 8.643, 5.085], [8.068, 6.222, 4.872], [3.034, 9.225, 7.589], [3.774, 2.499, 7.363], [2.188, 3.379, 1.832], [8.729, 10.219, 7.43], [3.992, 0.282, 9.164], [1.782, 1.066, 8.029], [10.38, 1.19, 5.807], [5.654, 6.682, 5.36], [10.039, 9.151, 1.268], [9.907, 7.045, 7.572], [6.102, 1.966, 0.047], [6.425, 5.007, 3.361], [1.586, 4.662, 8.944], [8.163, 0.049, 0.439], [9.205, 6.675, 0.343], [5.292, 0.274, 6.342], [7.153, 7.768, 10.174], [0.488, 9.244, 7.061], [1.649, 6.319, 1.155], [6.668, 5.003, 0.599], [0.262, 5.27, 5.034], [1.975, 1.122, 3.382], [6.229, 9.522, 1.487], [6.315, 8.934, 4.217], [4.716, 7.407, 7.775], [3.679, 5.197, 6.17], [1.894, 9.786, 0.264], [3.371, 8.685, 2.392], [4.375, 0.428, 3.617], [9.369, 0.138, 3.306], [9.337, 8.575, 4.987], [1.465, 3.439, 6.364], [2.99, 2.933, 9.837]], "Si": [[0.359, 10.301, 0.448]], "Ti": [[7.061, 5.748, 6.577], [7.812, 5.762, 9.976], [7.99, 8.811, 0.955], [9.088, 1.399, 4.506], [7.064, 0.516, 7.283], [0.061, 0.444, 7.798], [5.294, 5.107, 1.698], [4.31, 1.684, 10.266], [9.894, 8.852, 3.301], [3.298, 2.285, 2.659], [1.436, 1.991, 4.958], [6.267, 8.063, 8.531], [1.785, 3.052, 8.142], [2.239, 4.503, 0.197], [9.17, 4.754, 4.507], [2.883, 9.93, 4.074], [5.957, 0.141, 4.465], [3.958, 7.204, 6.187], [6.463, 3.167, 3.548], [2.037, 5.042, 5.209], [10.291, 2.839, 1.807], [6.692, 7.139, 3.856], [4.464, 3.516, 6.066], [10.313, 5.883, 1.468], [1.962, 7.334, 2.696], [3.557, 0.38, 7.248], [9.103, 8.5, 6.731], [2.954, 9.031, 9.515]]}}, "structure_relaxed_by_dft": {"cubic_cell_side_angstrom": 10.538, "positions_angstrom": {"Ge": [[4.866, 8.492, 1.504], [7.309, 1.392, 1.153], [1.054, 7.621, 7.615], [8.81, 3.374, 7.97]], "O": [[0.023, 2.637, 3.755], [2.934, 3.31, 4.493], [8.15, 7.994, 2.639], [10.338, 10.394, 9.467], [6.901, 6.047, 8.423], [8.658, 4.29, 9.425], [3.722, 1.142, 1.263], [7.531, 2.149, 7.866], [7.371, 7.945, 7.013], [2.657, 6.101, 3.792], [8.652, 4.55, 6.651], [7.594, 0.679, 5.403], [0.332, 1.274, 1.09], [2.015, 6.815, 6.385], [3.903, 5.216, 0.586], [8.535, 2.633, 1.495], [1.803, 7.653, 9.173], [8.172, 3.124, 4.449], [5.468, 2.493, 4.855], [6.797, 1.335, 2.889], [5.469, 7.002, 2.313], [2.545, 0.559, 5.64], [10.316, 2.472, 8.199], [6.024, 4.334, 6.619], [9.443, 4.771, 2.7], [0.272, 4.22, 0.64], [4.955, 3.338, 2.313], [0.113, 7.061, 2.933], [4.432, 8.246, 10.347], [6.39, 9.86, 8.547], [1.265, 9.049, 3.585], [3.659, 8.654, 5.107], [8.087, 6.246, 4.89], [3.014, 9.265, 7.625], [3.8, 2.505, 7.404], [2.201, 3.386, 1.839], [8.753, 10.251, 7.427], [3.993, 0.285, 9.186], [1.781, 1.077, 8.028], [10.411, 1.197, 5.808], [5.679, 6.695, 5.37], [10.041, 9.17, 1.267], [9.918, 7.059, 7.594], [6.103, 1.991, 0.045], [6.454, 5.009, 3.371], [1.598, 4.679, 8.956], [8.165, 0.073, 0.434], [9.25, 6.646, 0.327], [5.304, 0.267, 6.353], [7.19, 7.794, 10.2], [0.49, 9.259, 7.067], [1.663, 6.313, 1.174], [6.689, 5.029, 0.612], [0.261, 5.265, 5.031], [1.992, 1.118, 3.382], [6.232, 9.542, 1.505], [6.331, 8.948, 4.233], [4.728, 7.451, 7.756], [3.7, 5.195, 6.161], [1.899, 9.795, 0.276], [3.369, 8.695, 2.393], [4.389, 0.409, 3.62], [9.37, 0.132, 3.31], [9.36, 8.586, 4.994], [1.486, 3.445, 6.377], [2.922, 2.899, 9.87]], "Si": [[0.357, 10.315, 0.447]], "Ti": [[7.058, 5.775, 6.587], [7.836, 5.773, 9.994], [7.972, 8.86, 0.969], [9.111, 1.399, 4.519], [7.076, 0.512, 7.29], [0.06, 0.44, 7.803], [5.316, 5.119, 1.71], [4.304, 1.702, 10.265], [9.913, 8.871, 3.304], [3.313, 2.292, 2.666], [1.444, 2.008, 4.958], [6.265, 8.079, 8.564], [1.763, 3.06, 8.162], [2.243, 4.509, 0.2], [9.172, 4.77, 4.519], [2.879, 9.952, 4.07], [5.96, 0.146, 4.486], [3.983, 7.199, 6.167], [6.473, 3.166, 3.561], [2.038, 5.065, 5.231], [10.314, 2.839, 1.805], [6.726, 7.169, 3.848], [4.478, 3.511, 6.086], [10.335, 5.876, 1.482], [1.958, 7.337, 2.701], [3.548, 0.386, 7.262], [9.113, 8.512, 6.742], [2.964, 9.051, 9.54]]}}, "run_times": ["melt and quench on the learned potential PET-MAD-S 1.6 (with VASP's single points, to correct its pressure), 6 runs (99 to 102 atoms): 9,361 to 9,831 s each on 4 vCPUs (AMD EPYC).", "r²SCAN+rVV10 relaxation in VASP, 6 runs (99 to 102 atoms): 711 to 10,071 s each on 16 vCPUs (AMD EPYC, Intel Xeon).", "r²SCAN response to a field in VASP, 4 runs (99 atoms): 983 to 4,799 s each on 16 vCPUs (AMD EPYC, Intel Xeon).", "r²SCAN+rVV10 force constants in VASP, 4 runs (99 atoms): 1,344 to 2,490 s each on 16 vCPUs (AMD EPYC, Intel Xeon).", "r²SCAN+rVV10 elastic constants in VASP, 6 runs (99 to 102 atoms): 1,773 to 4,278 s each on 16 vCPUs (AMD EPYC, Intel Xeon).", "HSE06 levels in VASP, 4 runs (99 atoms): 169 to 359 s each on 16 vCPUs (AMD EPYC, Intel Xeon).", "r²SCAN optical spectrum in VASP, 4 runs (99 atoms): 633 to 1,227 s each on 16 vCPUs (AMD EPYC, Intel Xeon)."]}